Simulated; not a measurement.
{"formula": "K4Er3TmTe8", "space_group": "R-3m", "property": "band gap", "method": {"name": "HSE06, without phonons or spin–orbit coupling, but for the values that name the coupling", "program": "our DFT code", "known_error": "In our tests on six semiconductors with 4f electrons in the core, HSE06's gap was narrower than the measured one, mostly an edge of absorption, by 0.35 eV on average and by up to 0.6."}, "notes": ["Whether the gap is direct is left open, since the calculated cell is nearly 4 copies of a smaller one, whose bands it folds together.", "Real 4f levels can lie within the gap, and absorb light below it.", "The remaining notes are on the crystal's structure and ground state.", "Er and Tm are calculated as trivalent, with their 4f electrons held in the core, so those moments and levels are left out. Their PAW files are pslibrary's, regenerated with an added f projector that was set by agreement with VASP.", "Tm's empty 4f level may really lie below the conduction band, and narrow the gap.", "The ground state's values with spin–orbit coupling are our DFT code's without it, plus the changes that VASP finds in r²SCAN, since our DFT code can't add it with our PAW files that hold 4f electrons in the core."], "caution": "The crystal's structure or ground state is in some doubt; see the notes after the results.", "values": {"band_gap_eV": 1.95, "gap_type": null, "least_direct_gap_eV": null, "band_gap_with_spin_orbit_eV": 1.64}, "structure": {"cell": {"a": 8.833, "c": 24.283}, "sites": [["K", "3a", 0, 0, 0], ["K", "9e", 0.5, 0, 0], ["Er", "9d", 0.5, 0, 0.5], ["Tm", "3b", 0, 0, 0.5], ["Te", "6c", 0, 0, 0.2365], ["Te", "18h", 0.1662, 0.8338, 0.5697]], "relaxed_in": "r²SCAN+rVV10", "starting_structure": "a calculated one from the Alexandria database"}, "ground_state": {"method": "r²SCAN+rVV10", "program": "our DFT code", "energy_above_hull_meV_per_atom": 0, "band_gap_eV": 1.59, "band_gap_with_spin_orbit_eV": 1.28, "magnetic_order_without_4f_moments": "none"}, "notes_on_the_results": {"notes": ["The gap with spin–orbit coupling is HSE06's, less the 0.31 eV that the coupling takes from the gap in VASP's r²SCAN on this structure. That is only an estimate, and may be too wide, since VASP's band edges weren't searched for. The coupling can't be added in our DFT code, since our PAW files with 4f electrons in the core are only scalar-relativistic.", "The remaining notes are on the crystal's structure and ground state.", "The ground state's band edges weren't searched for again with spin–orbit coupling, so its gap with that may be too wide."]}, "run_times": {"this_property": ["Our DFT code, HSE06 single point with band energies (16 atoms, 25 k-points, bands at 2 k-points): 2.5 min on 16 vCPUs (Intel Xeon)."]}}